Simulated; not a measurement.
{"formula": "Ca2Ir3O8", "space_group": "R-3m", "property": "a calculation that gave no result", "of": {"calculation": "small strains"}, "method": {"name": "small strains, for the crystal as relaxed in r²SCAN", "program": "The DFT code for the ground state"}, "notes": ["The remaining notes are on the crystal's structure and ground state.", "Without a U, r²SCAN can turn an insulating oxide or halide with moments into a metal.", "r²SCAN can give a metal moments that are too large, or that the real one lacks, and can choose the wrong order."], "caution": "The crystal's structure or ground state is in some doubt; see the notes after the results.", "structure": {"cell": {"a": 6.268, "c": 14.942}, "sites": [["Ca", "6c", 0, 0, 0.354], ["Ir", "9d", 0.5, 0, 0.5], ["O", "6c", 0, 0, 0.1054], ["O", "18h", 0.1488, 0.8512, 0.235]], "relaxed_in": "r²SCAN", "starting_structure": "a calculated one, made by putting other elements into a structure from the Materials Project or the Crystallography Open Database and relaxing it with the learned potential PET-OMat"}, "ground_state": {"method": "r²SCAN", "program": "dft", "energy_above_hull_meV_per_atom": 56, "magnetic_order": "ferromagnetic", "kind_of_order_is_decided_in_this_method": false}, "notes_on_the_results": {"notes": ["A strained cell's electrons did not reach self-consistency.", "The remaining notes are on the crystal's structure and ground state.", "The magnetic order is undecided, since a rougher run with opposed spins, which are slight within the atomic spheres, ended near or below parallel spins and wasn't followed up.", "Spin–orbit coupling takes the ground state's density of states at the Fermi level from 0.23 to 0.43 per eV per atom."]}, "run_times": {"this_calculation": ["r²SCAN relaxation in a fixed cell for the elastic constants, 2 runs (13 atoms, 11×11×11 k-mesh, spin-polarised, 5 steps): 3.6 to 9.9 min each on 16 vCPUs.", "r²SCAN relaxation in a fixed cell for the elastic constants, with its SCF unconverged, 3 runs (13 atoms, 11×11×11 k-mesh, spin-polarised, 1 step): 2.0 to 3.7 min each on one H100 GPU, summing to 7.8 min.", "r²SCAN relaxation in a fixed cell for the elastic constants, with its SCF unconverged (13 atoms, 11×11×11 k-mesh, spin-polarised, 1 step): 10 min on 16 vCPUs (AMD EPYC).", "Together these used 6.4 vCPU-hours and 7.8 min of an H100."]}}